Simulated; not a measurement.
{"material": "amorphous Y₀.₈Si₀.₂O₁.₁₆N₀.₂₉ on 4H-SiC", "family": "amorphous insulators on GaN and silicon carbide", "design": {"channel": "4H-SiC", "host": "Y", "guest": "Si", "share": 0.2, "nitrogen": 0.2}, "what": "one cell of amorphous Y₀.₈Si₀.₂O₁.₁₆N₀.₂₉", "formula": "Y34N12O49Si8", "method": "Quenched from the melt with the learned potential PET-MAD, which also gave the vibrations, and relaxed with its cell in r²SCAN (our DFT code). The gap with vibrations is from one snapshot, so its difference from the gap at rest is noisy. A gap is at Γ. It passes over one filled level for every 20 anions, and up to as many empty ones that are spread over fewer than ten atoms. The optical permittivity is from r²SCAN in VASP.", "check_against_measurements": {"summary": "Barriers for holes were compared with 18 photoemission values from three groups, mostly of simple oxides on GaN. A change of insulator within one group's values was 0.63 eV off, against 1.03 eV for predicting no change, but among the metal oxides alone it was hardly better than predicting no change. Barriers for electrons failed the same check (1.6 eV off, no better than no change), and oxynitrides, the interface's own dipole and the other properties are unchecked.", "properties": {"barrier for holes": {"bar": "missed, with an error in a change of 0.63 eV, where 0.5 was allowed and predicting no change gives 1.03", "least_change_taken_as_resolved": "0.65 eV"}}, "failed": {"barrier for electrons": "an error in a change of 1.63 eV, against a bar of 0.50 and 1.60 for predicting no change"}}, "known_limit": "Against 12 measured cases on GaN and SiC, ten of this method's conduction edges were within about 0.8 eV, as often high as low. MgO's was about 3 eV too low, and that of an oxide of Al and Ti 1.5 eV too high. So a change in the barrier for electrons between insulators was no better than predicting none.", "caveats": ["By our own rule, a cell is partly crystallised if its cations' strongest Bragg peak is over half a perfect crystal's. Glassy ones have 0.15 to 0.4 of it, and some lie between.", "The hybrid's gaps of these glasses can miss those of real films by about 2 eV either way. Silica's is 9.9 eV against a measured 8.9 (Afanas'ev and Stesmans, 2000), and MgO's barriers on GaN are 2.3 eV for holes and 0.1 for electrons, against a measured 1.2 and 2.8 (Supardan and colleagues, 2019)."], "quench_ps": 13.8, "partly_crystallised": false, "density_g_cm3": 4.574, "optical_permittivity_zz": 3.927, "gap_ev": {"r2scan": 2.577, "hse06": 3.429, "dielectric_dependent_pbe0": 4.2, "dielectric_dependent_pbe0_with_vibrations": 4.199}, "cations": {"Si": {"anions_around": 4.0, "median_bond_angstrom": 1.664}, "Y": {"anions_around": 6.176, "median_bond_angstrom": 2.314}}, "largest_force_left_ev_angstrom": 0.037, "structure_from_learned_potential": {"lattice_angstrom": [[11.513, 0.0, 0.0], [0.0, 11.513, 0.0], [0.0, 0.0, 11.513]], "sites_fractional": [["O", 0.5064, 0.3165, 0.9174], ["Y", 0.3061, 0.9382, 0.1405], ["Y", 0.8147, 0.7505, 0.13], ["Y", 0.1218, 0.4399, 0.3173], ["O", 0.7961, 0.9381, 0.1664], ["O", 0.3665, 0.6695, 0.0788], ["Y", 0.4092, 0.6163, 0.5531], ["Y", 0.7255, 0.2876, 0.8082], ["Si", 0.2003, 0.8298, 0.6075], ["Y", 0.4951, 0.1088, 0.9421], ["O", 0.9853, 0.0465, 0.9118], ["N", 0.845, 0.1866, 0.1307], ["Y", 0.08, 0.8253, 0.3706], ["Y", 0.5921, 0.9603, 0.1842], ["O", 0.6144, 0.1704, 0.6906], ["O", 0.0355, 0.2555, 0.3662], ["O", 0.8365, 0.1499, 0.4437], ["O", 0.0189, 0.4098, 0.5405], ["Y", 0.3449, 0.2945, 0.5081], ["O", 0.9192, 0.7788, 0.7815], ["Y", 0.3316, 0.4759, 0.0578], ["Si", 0.8784, 0.6691, 0.3648], ["O", 0.7796, 0.4909, 0.7624], ["O", 0.6318, 0.7654, 0.1817], ["N", 0.6284, 0.9651, 0.3843], ["Y", 0.9403, 0.3683, 0.0345], ["O", 0.7346, 0.6814, 0.9659], ["Y", 0.0532, 0.8717, 0.8705], ["O", 0.1904, 0.9149, 0.7234], ["Y", 0.8752, 0.7664, 0.6004], ["N", 0.6926, 0.7214, 0.6216], ["O", 0.1939, 0.1623, 0.5323], ["Y", 0.8672, 0.2859, 0.2971], ["N", 0.8563, 0.8095, 0.408], ["O", 0.2058, 0.8782, 0.9927], ["N", 0.4407, 0.009, 0.7476], ["O", 0.3025, 0.278, 0.084], ["Y", 0.5391, 0.7227, 0.0222], ["O", 0.2746, 0.7172, 0.6477], ["Y", 0.8204, 0.9879, 0.3508], ["N", 0.3806, 0.2389, 0.6999], ["Y", 0.4236, 0.9629, 0.4265], ["Y", 0.628, 0.6081, 0.7747], ["O", 0.9737, 0.8213, 0.0411], ["Y", 0.437, 0.2486, 0.2278], ["O", 0.5338, 0.5281, 0.9379], ["Si", 0.2102, 0.1864, 0.0257], ["O", 0.2214, 0.6072, 0.4171], ["O", 0.1985, 0.8012, 0.2307], ["Si", 0.0089, 0.1818, 0.8697], ["O", 0.9286, 0.6073, 0.484], ["N", 0.0241, 0.5443, 0.9808], ["Y", 0.833, 0.4595, 0.5755], ["N", 0.5073, 0.4261, 0.1464], ["O", 0.2854, 0.1128, 0.9271], ["O", 0.3529, 0.0767, 0.2854], ["O", 0.024, 0.9935, 0.3039], ["O", 0.4969, 0.6078, 0.3817], ["O", 0.2652, 0.3109, 0.3332], ["Y", 0.6284, 0.7657, 0.3976], ["O", 0.2446, 0.4803, 0.8785], ["O", 0.7438, 0.3814, 0.4179], ["O", 0.0486, 0.5503, 0.7522], ["O", 0.8975, 0.2658, 0.8667], ["O", 0.4776, 0.8052, 0.5297], ["Y", 0.9626, 0.0267, 0.1056], ["Y", 0.3402, 0.6743, 0.2727], ["Y", 0.3456, 0.8584, 0.8631], ["Y", 0.9952, 0.2254, 0.5571], ["N", 0.0924, 0.2504, 0.969], ["O", 0.43, 0.8483, 0.2739], ["Si", 0.7112, 0.205, 0.062], ["Y", 0.1298, 0.5633, 0.5823], ["O", 0.2373, 0.8988, 0.4889], ["Si", 0.5745, 0.4073, 0.0134], ["O", 0.5141, 0.5084, 0.6704], ["Y", 0.5727, 0.8669, 0.6755], ["O", 0.9651, 0.4194, 0.2144], ["O", 0.058, 0.1692, 0.7366], ["Si", 0.1251, 0.5597, 0.8719], ["Y", 0.2385, 0.1107, 0.7236], ["O", 0.4742, 0.1222, 0.5289], ["Y", 0.6067, 0.4712, 0.3128], ["N", 0.7155, 0.3579, 0.0183], ["O", 0.7572, 0.6147, 0.3169], ["O", 0.8095, 0.2838, 0.6287], ["O", 0.5142, 0.3192, 0.3975], ["O", 0.2941, 0.4589, 0.6008], ["O", 0.1648, 0.095, 0.1301], ["Y", 0.3932, 0.4105, 0.7767], ["O", 0.1684, 0.6956, 0.8852], ["O", 0.0738, 0.7762, 0.569], ["O", 0.2114, 0.5402, 0.1832], ["Y", 0.6651, 0.2136, 0.5009], ["Y", 0.1241, 0.6999, 0.0833], ["Si", 0.4783, 0.1319, 0.6731], ["N", 0.466, 0.9236, 0.0196], ["N", 0.5859, 0.1573, 0.1321], ["O", 0.5076, 0.7571, 0.8175], ["Y", 0.1696, 0.1338, 0.3326], ["O", 0.9755, 0.6803, 0.2605], ["O", 0.6909, 0.1399, 0.9316], ["Y", 0.885, 0.6167, 0.8671]]}, "structure_after_r2scan": {"lattice_angstrom": [[11.446, -0.258, -0.123], [-0.258, 11.583, 0.031], [-0.123, 0.031, 11.507]], "sites_fractional": [["O", 0.5021, 0.3147, 0.923], ["Y", 0.306, 0.9369, 0.1386], ["Y", 0.8131, 0.7545, 0.1318], ["Y", 0.1322, 0.432, 0.3224], ["O", 0.808, 0.9422, 0.1598], ["O", 0.3618, 0.67, 0.0726], ["Y", 0.4101, 0.6208, 0.5543], ["Y", 0.7239, 0.2905, 0.8095], ["Si", 0.1999, 0.8342, 0.6054], ["Y", 0.4893, 0.1071, 0.9377], ["O", 0.9643, 0.0405, 0.9122], ["N", 0.8375, 0.1961, 0.1398], ["Y", 0.0811, 0.8259, 0.3644], ["Y", 0.5938, 0.963, 0.1791], ["O", 0.6191, 0.1645, 0.691], ["O", 0.0401, 0.2488, 0.3596], ["O", 0.8423, 0.1525, 0.4472], ["O", 0.0227, 0.4123, 0.5231], ["Y", 0.3535, 0.2996, 0.5129], ["O", 0.9259, 0.7743, 0.7739], ["Y", 0.3316, 0.4745, 0.0566], ["Si", 0.8722, 0.6712, 0.3651], ["O", 0.7796, 0.4961, 0.7651], ["O", 0.6307, 0.7719, 0.1776], ["N", 0.6331, 0.9727, 0.3815], ["Y", 0.9409, 0.367, 0.0368], ["O", 0.7289, 0.6815, 0.9637], ["Y", 0.0469, 0.8766, 0.8746], ["O", 0.183, 0.9133, 0.7234], ["Y", 0.8722, 0.7678, 0.5978], ["N", 0.6869, 0.7329, 0.6235], ["O", 0.1914, 0.1677, 0.5392], ["Y", 0.8687, 0.2962, 0.3045], ["N", 0.8488, 0.8109, 0.4039], ["O", 0.2, 0.872, 0.9914], ["N", 0.434, 0.0067, 0.7455], ["O", 0.2958, 0.2812, 0.089], ["Y", 0.5374, 0.7247, 0.0178], ["O", 0.2791, 0.728, 0.6475], ["Y", 0.8263, 0.9925, 0.3482], ["N", 0.3896, 0.2377, 0.7023], ["Y", 0.4293, 0.9647, 0.4229], ["Y", 0.6334, 0.614, 0.7765], ["O", 0.9668, 0.7724, 0.0162], ["Y", 0.4365, 0.2489, 0.2289], ["O", 0.5284, 0.5259, 0.9354], ["Si", 0.2068, 0.1832, 0.0311], ["O", 0.2318, 0.607, 0.4197], ["O", 0.1991, 0.7962, 0.2287], ["Si", 1.0, 0.1755, 0.8716], ["O", 0.9167, 0.6109, 0.4872], ["N", 0.0351, 0.5315, 0.9761], ["Y", 0.8419, 0.4571, 0.5849], ["N", 0.5097, 0.4286, 0.1476], ["O", 0.2778, 0.1186, 0.9283], ["O", 0.3533, 0.0751, 0.2848], ["O", 0.0266, 0.9933, 0.3047], ["O", 0.4972, 0.6093, 0.3839], ["O", 0.2725, 0.3059, 0.3383], ["Y", 0.6284, 0.7724, 0.3983], ["O", 0.2459, 0.4738, 0.8729], ["O", 0.7466, 0.3838, 0.4246], ["O", 0.0466, 0.543, 0.7453], ["O", 0.8955, 0.2636, 0.8664], ["O", 0.4781, 0.8095, 0.5251], ["Y", 0.9628, 0.0585, 0.1085], ["Y", 0.3431, 0.6747, 0.2712], ["Y", 0.3348, 0.8399, 0.8583], ["Y", 0.0003, 0.2279, 0.5568], ["N", 0.0775, 0.2325, 0.9864], ["O", 0.4332, 0.8512, 0.2704], ["Si", 0.7045, 0.2123, 0.0656], ["Y", 0.1317, 0.5679, 0.5794], ["O", 0.2379, 0.9092, 0.4898], ["Si", 0.5737, 0.4092, 0.0145], ["O", 0.516, 0.5108, 0.6694], ["Y", 0.5693, 0.8703, 0.6785], ["O", 0.9734, 0.4219, 0.2159], ["O", 0.0573, 0.1657, 0.7432], ["Si", 0.1285, 0.5516, 0.8641], ["Y", 0.2392, 0.1084, 0.7247], ["O", 0.4735, 0.1234, 0.5283], ["Y", 0.6054, 0.474, 0.3192], ["N", 0.715, 0.3627, 0.0196], ["O", 0.7506, 0.6161, 0.3108], ["O", 0.8155, 0.2825, 0.6335], ["O", 0.5175, 0.3176, 0.3998], ["O", 0.2924, 0.4597, 0.6027], ["O", 0.1687, 0.0874, 0.1338], ["Y", 0.398, 0.4116, 0.7796], ["O", 0.1764, 0.6882, 0.8771], ["O", 0.0754, 0.7726, 0.5607], ["O", 0.2191, 0.5346, 0.187], ["Y", 0.6691, 0.2089, 0.5019], ["Y", 0.1301, 0.6893, 0.0761], ["Si", 0.4792, 0.1294, 0.6726], ["N", 0.4629, 0.9227, 0.0154], ["N", 0.5797, 0.1591, 0.1326], ["O", 0.5041, 0.755, 0.815], ["Y", 0.1751, 0.1287, 0.3422], ["O", 0.9704, 0.6837, 0.2638], ["O", 0.686, 0.1461, 0.9358], ["Y", 0.892, 0.6253, 0.881]]}, "run_times": ["r²SCAN and HSE06 on the channel's crystal in our DFT code (8 atoms): 8 s on 16 vCPUs (Intel Xeon).", "melt, quench and vibrations of the glass with PET-MAD, 6 runs (103 atoms): 1,807 to 1,967 s each on 4 vCPUs (AMD EPYC).", "r²SCAN relaxation of the glass in our DFT code, 6 runs (103 atoms): 127 to 944 s each on 16 vCPUs (AMD EPYC).", "levels of the glass in our DFT code, once with HSE06 and twice with dielectric-dependent PBE0, 6 runs (103 atoms): 191 to 535 s each on 16 vCPUs (AMD EPYC, Intel Xeon).", "melt and quench of the insulator on the channel with PET-MAD, 10 runs (277 atoms): 583 to 3,719 s each on 16 vCPUs (AMD EPYC, Intel Xeon).", "r²SCAN relaxation of the stack in our DFT code, 10 runs (373 atoms): 190 to 739 s each on 16 vCPUs (AMD EPYC, Intel Xeon)."]}